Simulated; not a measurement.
{"formula": "C11H16Cl3N5Pd", "space_group": "P-1", "property": "orbital make-up of the electronic states", "method": {"name": "r²SCAN+rVV10, with Löwdin's projections of the states", "program": "our DFT code", "known_error": "In our tests on 61 crystals, our DFT code and VASP agreed within 0.05 eV on a centre and 1 point on a share nine times in ten, but another choice of orbitals often changes a share by 10 to 60% of itself, and typically moves a centre by 0.1 eV, or by 0.3 for an early metal's d and 0.7 for a metal's p."}, "notes": ["Our DFT code projects the states on free atoms' orbitals, made orthogonal by Löwdin's method, and our own script averages over energy, so counts and shares are approximate.", "A shell's centre is the mean energy of the middle 80% of its filled states, over all its element's atoms, and its marks are the means around their 10% and 90% points. Its count includes its share of the bonds, so a formally empty shell has one too.", "Energies are from the valence-band top, and states are counted down to −12 eV. A shell may have gaps between its marks, so its centre is a mean and needn't be a level. Weight in a distant band can pull a mark far out, and the centre too.", "The shares of the highest filled and the lowest empty state are means over any states that are degenerate with them. Those within 0.3 eV can differ, since a flatter band nearby can outweigh that state.", "The rest of the states lies in shells that aren't named, such as most elements' outer s, or in no orbital, as between the atoms. Most metals' empty p shells aren't projected on, so their neighbours' counts and shares take in part of that weight.", "The remaining notes are on the crystal's structure and ground state.", "In a crystal of molecules, the gap in r²SCAN+rVV10 was typically 35 to 45% narrower than by G₀W₀ in our tests."], "caution": "Some of these results are doubtful; see the notes after them.", "structure": {"cell": {"a": 8.2, "b": 8.446, "c": 11.504, "alpha": 79.25, "beta": 67.91, "gamma": 82.27}, "sites": [["Pd", "2i", 0.1022, 0.3167, 0.4334], ["C", "2i", 0.0083, 0.2031, 0.9653], ["C", "2i", 0.0507, 0.2225, 0.0675], ["C", "2i", 0.0933, 0.2885, 0.8464], ["C", "2i", 0.1764, 0.3273, 0.0528], ["C", "2i", 0.2137, 0.5765, 0.6358], ["C", "2i", 0.2132, 0.4005, 0.8312], ["C", "2i", 0.2547, 0.4183, 0.9352], ["C", "2i", 0.2668, 0.7812, 0.444], ["C", "2i", 0.3538, 0.8976, 0.1489], ["C", "2i", 0.378, 0.9776, 0.2492], ["C", "2i", 0.461, 0.9243, 0.8058], ["N", "2i", 0.0506, 0.5617, 0.6541], ["N", "2i", 0.1038, 0.803, 0.4496], ["N", "2i", 0.2973, 0.4944, 0.7135], ["N", "2i", 0.3174, 0.6767, 0.5346], ["N", "2i", 0.4004, 0.8562, 0.3515], ["H", "2i", -0.0138, 0.4863, 0.733], ["H", "2i", 0.088, 0.8803, 0.0228], ["H", "2i", 0.0835, 0.8863, 0.3799], ["H", "2i", 0.0711, 0.2626, 0.765], ["H", "2i", 0.2119, 0.3395, 0.1323], ["H", "2i", 0.2454, 0.8181, 0.1894], ["H", "2i", 0.2618, 0.0589, 0.2904], ["H", "2i", 0.3496, 0.5035, 0.9235], ["H", "2i", 0.3284, 0.9898, 0.0765], ["H", "2i", 0.3421, 1.0026, 0.8446], ["H", "2i", 0.4186, 0.5292, 0.7009], ["H", "2i", 0.4427, 0.6861, 0.5293], ["H", "2i", 0.4471, 0.8668, 0.733], ["H", "2i", 0.4737, 0.8241, 0.1039], ["H", "2i", 0.4732, 0.8301, 0.8817], ["H", "2i", 0.4835, 0.151, 0.6345], ["Cl", "2i", 0.0538, 0.889, 0.7851], ["Cl", "2i", 0.2847, 0.1676, 0.5342], ["Cl", "2i", 0.3294, 0.4635, 0.284]], "relaxed_in": "r²SCAN+rVV10", "starting_structure": "a measured one from the Crystallography Open Database"}, "values": {"filled_shells": {"Pd 4d": {"electrons_per_atom": 8.7, "centre_eV": -1.71, "lower_mark_eV": -5.0, "upper_mark_eV": -0.1}, "C 2p": {"electrons_per_atom": 2.7, "centre_eV": -5.35, "lower_mark_eV": -9.5, "upper_mark_eV": -1.9}, "N 2p": {"electrons_per_atom": 3.8, "centre_eV": -5.62, "lower_mark_eV": -10.2, "upper_mark_eV": -1.0}, "H 1s": {"electrons_per_atom": 0.6, "centre_eV": -6.11, "lower_mark_eV": -10.3, "upper_mark_eV": -3.3}, "Cl 3p": {"electrons_per_atom": 5.4, "centre_eV": -2.55, "lower_mark_eV": -5.1, "upper_mark_eV": -1.0}}, "shares_within_0.3_eV_of_the_valence_band_top_percent": {"Pd 4d": 51, "N 2p": 25, "Cl 3p": 13, "C 2p": 7, "H 1s": 1, "the rest": 3}, "shares_within_0.3_eV_of_the_conduction_band_bottom_percent": {"Pd 4d": 45, "Cl 3p": 19, "N 2p": 17, "C 2p": 3, "H 1s": 1, "the rest": 14}, "shares_of_the_highest_filled_state_percent": {"Pd 4d": 46, "N 2p": 32, "Cl 3p": 14, "C 2p": 7, "the rest": 2}, "shares_of_the_lowest_empty_state_percent": {"Pd 4d": 44, "Cl 3p": 16, "N 2p": 15, "C 2p": 7, "H 1s": 2, "the rest": 15}}, "ground_state": {"method": "r²SCAN+rVV10", "program": "our DFT code", "energy_above_hull_meV_per_atom": 199, "magnetic_order": "none"}, "notes_on_the_results": {"notes": ["What a shell has below the lowest energy that is counted, as in the 2s bands of N, O and F, is left out, so its count can be short. That limit may run through a band here, so the marks and centres of N 2p and H 1s may depend on it.", "The remaining notes are on the crystal's structure and ground state.", "Its volume ends 7% smaller than in the measured structure from which it began. The calculation leaves out thermal and zero-point expansion."]}, "run_times": {"this_property": ["Our DFT code, r²SCAN+rVV10 single point with density of states (72 atoms, 36 k-points, 336-point k-mesh for the density of states): 2.1 min on 16 vCPUs (AMD EPYC)."]}}